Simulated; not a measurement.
{"formula": "Y5Mg4Ru", "space_group": "P4/mmm", "property": "orbital make-up of the electronic states", "method": {"name": "r²SCAN, with Löwdin's projections of the states", "program": "our DFT code", "known_error": "In our tests on 61 crystals, our DFT code and VASP agreed within 0.05 eV on a centre and 1 point on a share nine times in ten, but another choice of orbitals often changes a share by 10 to 60% of itself, and typically moves a centre by 0.1 eV, or by 0.3 for an early metal's d and 0.7 for a metal's p."}, "notes": ["Our DFT code projects the states on free atoms' orbitals, made orthogonal by Löwdin's method, and our own script averages over energy, so counts and shares are approximate.", "A shell's centre is the mean energy of the middle 80% of its filled states, over all its element's atoms, and its marks are the means around their 10% and 90% points. Its count includes its share of the bonds, so a formally empty shell has one too.", "Energies are from the Fermi level, and states are counted down to −12 eV, or −17 for Y 4d. A shell may have gaps between its marks, so its centre is a mean and needn't be a level. Weight in a distant band can pull a mark far out, and the centre too.", "Densities of states are of both spins, and are converged to about 5%, except beside narrow peaks and in dips. Those at the Fermi level are averaged over about 0.1 eV, so beside a steep edge they take in its tail.", "The rest of the states lies in shells that aren't named, such as most elements' outer s, or in no orbital, as between the atoms. Most metals' empty p shells aren't projected on, so their neighbours' counts and shares take in part of that weight.", "The d shell of Y is wide enough to take in part of the neighbours' states, so its weight in the filled states and at the Fermi level can be too high."], "caution": "The crystal's structure or ground state is in some doubt; see the notes after the results.", "structure": {"cell": {"a": 3.584, "c": 20.176}, "sites": [["Y", "1a", 0, 0, 0], ["Y", "2g", 0, 0, 0.2071], ["Y", "2g", 0, 0, 0.4209], ["Mg", "2h", 0.5, 0.5, 0.1035], ["Mg", "2h", 0.5, 0.5, 0.3109], ["Ru", "1d", 0.5, 0.5, 0.5]], "relaxed_in": "r²SCAN", "starting_structure": "a calculated one from the Alexandria database"}, "values": {"filled_shells": {"Y 4d": {"electrons_per_atom": 2.4, "centre_eV": -1.29, "lower_mark_eV": -2.9, "upper_mark_eV": -0.2}, "Ru 4d": {"electrons_per_atom": 7.5, "centre_eV": -1.76, "lower_mark_eV": -2.7, "upper_mark_eV": -1.0}}, "states_at_the_fermi_level_per_eV_per_atom": 0.78, "mean_states_per_eV_per_atom_in_ranges_from_the_fermi_level": {"−1.5 to 0 eV": 0.85, "−0.3 to 0 eV": 0.9, "0 to 0.3 eV": 0.71, "0 to 1.5 eV": 0.75}, "shares_at_the_fermi_level_percent": {"Y 4d": 71, "Ru 4d": 4, "the rest": 25}, "states_at_the_fermi_level_per_eV_per_atom_of_its_element": {"Y 4d": 1.11, "Ru 4d": 0.32}}, "ground_state": {"method": "r²SCAN", "program": "our DFT code", "energy_above_hull_meV_per_atom": 22, "magnetic_order": "ferromagnetic", "kind_of_order_is_decided_in_this_method": false}, "notes_on_the_results": {"notes": ["Within 1.5 eV of the Fermi level the density of states, per eV and atom and averaged over about 0.1 eV, is highest (1.05) at the lower end of that range. Within 1.5 eV of the Fermi level it is lowest (0.55) at +0.80 eV.", "The remaining notes are on the crystal's structure and ground state.", "The magnetic order is undecided, since the lowest states are too close to rank with confidence. DFT often gives a metal weak moments that the real one lacks, so this one's may not be real."]}, "run_times": {"this_property": ["Our DFT code, r²SCAN single point with density of states (10 atoms, 300 k-points, 1,296-point k-mesh for the density of states, spin-polarised): 40 s on 16 vCPUs (AMD EPYC)."]}}